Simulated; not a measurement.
{"formula": "ZrRuIrSn", "space_group": "I-4m2", "property": "Mössbauer parameters", "of": {"nucleus": "99Ru"}, "method": {"name": "r²SCAN", "program": "dft", "known_error": "In our tests its isomer shifts missed 11 measured ones by 0.06 mm/s on average, of a range of 1.9."}, "notes": ["The parameters are for atoms at rest. Velocities are for the γ ray of 89.4 keV. The coupling is eQVzz, for the excited level's tabulated quadrupole moment Q of +231 mb (Stone, IAEA, INDC(NDS)-0833, 2021).", "The isomer shift is against Ru metal, from the density at the nucleus by a straight line that is fitted to the measured shifts of 11 sites. Four of those are complex ions, which we calculated in salts of our own choice. We haven't compared this nucleus's calculated couplings with measured ones.", "Spin–orbit coupling is left out, which can move the gradients at and beside Ir and Sn. In our tests it moved some heavy elements' by next to nothing, and Bi's in Bi₂Se₃ by over half."], "values": {"sites": {"Ru": {"isomer_shift_mm_per_s": -0.56, "quadrupole_coupling_mm_per_s": 0.1, "Vzz_1e21_V_per_m2": 1.33, "asymmetry": 0, "Vzz_axis": "along c"}}}, "structure": {"cell": {"a": 4.361, "c": 7.134}, "sites": [["Zr", "2a", 0, 0, 0], ["Ru", "2c", 0, 0.5, 0.25], ["Ir", "2d", 0, 0.5, 0.75], ["Sn", "2b", 0, 0, 0.5]], "relaxed_in": "r²SCAN", "starting_structure": "a calculated one from the Alexandria database"}, "ground_state": {"method": "r²SCAN", "program": "dft", "energy_above_hull_meV_per_atom": 93, "magnetic_order": "none"}, "notes_on_the_results": {"notes": ["By Löwdin's projections, Ru's d orbitals hold 7.58 electrons, and dxy + dx²−y² − (dxz + dyz)/2 − dz² is −0.15, with z along the axis of Vzz. These counts move charge from anions to cations, so they compare only between sites with like neighbours, and to about 0.03 electron. A positive imbalance makes Vzz more positive, but uneven p orbitals, which aren't counted, often outweigh it."]}, "run_times": {"this_property": ["r²SCAN single point with electric field gradients (4 atoms, 15,552 k-points): 33 s on 16 vCPUs (Intel Xeon).", "r²SCAN single point with electric field gradients (4 atoms, 19×19×19 k-mesh): 66 s on 4 vCPUs (Intel Xeon).", "r²SCAN single point (4 atoms, 15×15×15 k-mesh): 72 s on 4 vCPUs (Intel Xeon).", "Together these used 18 vCPU-minutes."]}}